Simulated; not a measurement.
{"formula": "NdScO3", "space_group": "Pnma", "property": "the elastic constants, and the bulk, shear and Young's moduli", "method": {"name": "small strains, starting from the crystal as relaxed in rVV10", "program": "VASP 6.6.1", "run_in": "rVV10", "as_run": ["VASP strained the relaxed crystal, in rVV10."], "in_general": "The cell is strained slightly along each independent direction, its atoms are relaxed, and the elastic constants are read from the stresses, in the ground state's own method and magnetic order. The moduli are Hill's means for a dense polycrystal at 0 K. They say how a perfect crystal gives at first, and nothing of when it yields or breaks. Our DFT code, VASP or ABINIT gives the forces and stresses, and our own scripts fit the constants to them. Outside our DFT code they also relax the atoms, and they correct VASP's stress for its cutoff.", "caveats": ["Our PAW files hold the 4f electrons of Nd in the core, as those of a trivalent ion, so its 4f moments and levels are left out unless a method treats that shell by name."]}, "notes": ["VASP strained the relaxed crystal, in rVV10."], "structure": {"cell": {"a": 5.853, "b": 8.087, "c": 5.627}, "sites": [["Nd", "4c", 0.056, 0.25, 0.4853], ["Sc", "4a", 0, 0, 0], ["O", "4c", 0.4598, 0.25, 0.6083], ["O", "8d", 0.1997, 0.5569, 0.6981]], "relaxed_in": "rVV10", "starting_structure": "a measured one from the Crystallography Open Database"}, "values": {"bulk_modulus_in_GPa": 162, "shear_modulus_in_GPa": 82, "Young's_modulus_in_GPa": 211}, "notes_on_the_results": {"notes": ["Elastic constants in GPa (atoms relaxed under strains of about 1%, x along a and y in the plane of a and b): C₁₁ = 268, C₁₂ = 109, C₁₃ = 121, C₂₂ = 250, C₂₃ = 107, C₃₃ = 273, C₄₄ = 84.7, C₅₅ = 78.8, C₆₆ = 99.3.", "A polycrystal, by Hill's mean: bulk modulus 162 GPa, shear modulus 82.3 GPa, Young's modulus 211 GPa, Poisson's ratio 0.28."]}, "run_times": {"this_calculation": ["The learned potential PET-OMat, finite-difference Hessian to precondition DFT's relaxation, 6 runs (20 atoms): 12 to 14 s each on 4 vCPUs (AMD EPYC), summing to 78 s.", "VASP, rVV10 relaxation in a fixed cell for the elastic constants, 6 runs (20 atoms, 72 k-points, 3 steps): 4.0 to 5.8 min each on 32 vCPUs, summing to 30 min.", "Together these used 16 vCPU-hours."]}}